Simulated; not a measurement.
{"formula": "Sr2MgTeO6", "space_group": "C2/m", "property": "Seebeck coefficient against doping and temperature", "of": {"carriers": "holes"}, "method": {"name": "Boltzmann equation at a constant relaxation time, on r²SCAN's bands with spin–orbit coupling", "program": "The DFT code and BoltzTraP2 26.3.1"}, "notes": ["BoltzTraP2 interpolated the bands from 397 k-points that symmetry leaves distinct, and misses further points near the edges by about 1 meV.", "Each mass is that of one parabolic band with as many holes and the same conductivity or Seebeck coefficient.", "The values without an axis are for grains of all orientations side by side. In so low a symmetry the axes are the conductivity's principal ones, which are found anew at each doping and temperature.", "While one sign of carrier conducts, the coefficient depends on how the relaxation time changes with energy, and not on its length. The second set of values has scattering in proportion to the density of states, which in doped crystals missed measurements by more, nearly always falling short, and sometimes had the wrong sign.", "Doping only moves the Fermi level in the static crystal's bands, which is crude at 10²¹ per cm³. Phonon drag and polarons are left out, and whether the crystal can be so doped or so heated isn't calculated.", "The remaining notes are on the crystal's structure and ground state.", "The gap in r²SCAN is typically 20 to 30% too narrow, by our tests."], "caution": "Some of these results are doubtful; see the notes after them.", "structure": {"cell": {"a": 9.694, "b": 5.596, "c": 5.63, "beta": 125.43}, "sites": [["Sr", "4i", 0.2499, 0, 0.7481], ["Mg", "2a", 0, 0, 0], ["Te", "2d", 0, 0.5, 0.5], ["O", "4i", 0.2594, 0, 0.2133], ["O", "8j", 0.024, 0.2584, 0.2842]], "relaxed_in": "r²SCAN", "starting_structure": "a calculated one from the Materials Project"}, "values": {"net_doping_per_cm3": [1e+18, 1e+19, 1e+20, 1e+21], "seebeck_coefficient_microvolt_per_K": {"300 K": [714, 515, 320, 140], "600 K": [796, 598, 400, 207], "900 K": [837, 638, 440, 244]}, "seebeck_coefficient_with_scattering_by_density_of_states_microvolt_per_K": {"300 K": [652, 454, 261, 97], "600 K": [748, 549, 352, 165], "900 K": [797, 599, 401, 208]}, "seebeck_coefficient_by_axis_microvolt_per_K": {"best conducting": {"300 K": [699, 501, 305, 127], "600 K": [783, 584, 387, 195], "900 K": [826, 628, 430, 234]}, "second": {"300 K": [706, 508, 312, 133], "600 K": [788, 590, 392, 199], "900 K": [828, 630, 432, 235]}, "third": {"300 K": [792, 593, 392, 183], "600 K": [838, 640, 441, 240], "900 K": [867, 669, 470, 271]}}, "conductivity_over_relaxation_time_1e18_per_ohm_m_s": {"300 K": [0.015, 0.15, 1.5, 14], "600 K": [0.013, 0.13, 1.3, 12], "900 K": [0.011, 0.11, 1.1, 10]}, "conductivity_over_relaxation_time_by_axis_1e18_per_ohm_m_s": {"best conducting": {"300 K": [0.022, 0.22, 2.1, 18], "600 K": [0.016, 0.16, 1.6, 15], "900 K": [0.013, 0.13, 1.3, 12]}, "second": {"300 K": [0.018, 0.18, 1.8, 16], "600 K": [0.014, 0.14, 1.4, 13], "900 K": [0.012, 0.12, 1.1, 11]}, "third": {"300 K": [0.0058, 0.059, 0.61, 7.8], "600 K": [0.0077, 0.077, 0.78, 8.1], "900 K": [0.0077, 0.077, 0.77, 7.7]}}, "fermi_level_below_the_valence_band_top_eV": {"300 K": [-0.15, -0.09, -0.03, 0.05], "600 K": [-0.36, -0.24, -0.12, 0.01], "900 K": [-0.59, -0.41, -0.23, -0.04]}, "conductivity_mass_in_electron_masses": {"300 K": [1.8, 1.8, 1.9, 2.0], "600 K": [2.2, 2.2, 2.2, 2.4], "900 K": [2.6, 2.6, 2.7, 2.8]}, "seebeck_mass_in_electron_masses": {"300 K": [5.5, 5.5, 5.5, 5.5], "600 K": [5.2, 5.2, 5.2, 5.1], "900 K": [4.8, 4.8, 4.7, 4.6]}, "highest_power_factor_over_relaxation_time_1e10_W_per_m_K2_s": {"300 K": 28, "600 K": 51, "900 K": 60}, "doping_at_that_power_factor_per_cm3": {"300 K": 9e+20, "600 K": 1e+21, "900 K": 1e+21}, "seebeck_coefficient_at_that_power_factor_microvolt_per_K": {"300 K": 151, "600 K": 207, "900 K": 244}, "gap_of_these_bands_eV": 3.54}, "ground_state": {"method": "r²SCAN", "program": "dft", "energy_above_hull_meV_per_atom": 0, "magnetic_order": "none"}, "notes_on_the_results": {"notes": ["The bands have a gap of 3.54 eV, against a gap of 3.53 eV without spin–orbit coupling.", "Within 0.3 eV of their top, the valence bands have maxima at Γ (one valley), at the zone-boundary point k = (0.5, 0.5, −0.5) (2 valleys, 0.02 eV lower), at Γ (one valley, 0.09 eV lower) and at Γ (one valley, 0.21 eV lower). Here k is in the reciprocal axes of the conventional cell. Valleys with a barrier of under 15 meV between them count as one.", "The highest power factor is sought among the dopings of 10¹⁷ to 10²¹ per cm³ that give the coefficient the carriers' own sign, and leave the Fermi level within 0.5 eV of the gap. At 600 and 900 K it is still rising at one of those limits."], "on_the_method": {"known_error": "In our only tests with gaps over 1 eV in r²SCAN, on three oxides and TiCoSb, whose gaps reach 2.2 eV, it fell short of all 14 measured coefficients, typically by a third."}}, "run_times": {"this_property": ["r²SCAN+SOC single point with band energies, 3 runs (10 atoms, 4×4×4 k-mesh): from 11 s (bands at 46 k-points) to 34 s (bands at 299 k-points) on 16 vCPUs (AMD EPYC), summing to 66 s.", "BoltzTraP2, band interpolation and Boltzmann transport (10 atoms, 9 bands, 397 irreducible k-points): 8 s on 4 vCPUs (AMD EPYC).", "BoltzTraP2, band interpolation and search for valleys (10 atoms, 9 bands, 397 irreducible k-points): 4 s on 4 vCPUs (AMD EPYC).", "Together these used 18 vCPU-minutes."]}}